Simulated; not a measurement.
{"formula": "Ni5Cu7", "space_group": "Cmmm", "property": "relaxed structure and formation energy", "method": {"name": "r²SCAN", "program": "dft", "known_error": "On magnetic metals in our tests, it missed measured formation enthalpies by 0.08 eV per atom and volumes by 2% on average. Its competing phases and elements may have used any of our builds. Put on one zero, their energies agreed within 0.13 meV per atom in nine of ten, but about one magnetic run in fifty ended in another state."}, "notes": ["A learned potential took the relaxation's first steps, and DFT finished it. No distortion of lower symmetry was looked for, except any that an order of spins or orbitals brings, so the crystal may be unstable against one.", "The hull is built from a list of measured and predicted phases of these elements, in the same method. Most of those were relaxed by a learned potential and then loosely by DFT, which in a few left the potential's cell as it was.", "In our tests the cohesive energies of 22 transition metals missed by 0.4 eV per atom on average, and a compound carries its elements' errors in proportion.", "The states at the Fermi level are averaged over about 0.1 eV.", "A label such as Ni1 counts that element's sites, in the structure's order.", "The formation energy is relative to ferromagnetic fcc Ni and fcc Cu.", "Our list of phases has no other structure of this formula, so none was compared.", "r²SCAN can give a metal moments that are too large, or that the real one lacks, and can choose the wrong order."], "caution": "Some of these results are doubtful; see the notes after them.", "structure": {"cell": {"a": 5.001, "b": 14.974, "c": 3.521}, "sites": [["Ni", "2a", 0, 0, 0], ["Ni", "4f", 0.25, 0.25, 0.5], ["Ni", "4i", 0, 0.1681, 0], ["Cu", "2b", 0.5, 0, 0], ["Cu", "4i", 0, 0.3326, 0], ["Cu", "8q", 0.2473, 0.0838, 0.5]], "relaxed_in": "r²SCAN", "before_relaxation": {"source": "a calculated one from the Alexandria database", "space_group": "Cmmm", "cell": {"a": 5.063, "b": 15.182, "c": 3.563}, "sites": [["Ni", "2a", 0, 0, 0], ["Ni", "4f", 0.25, 0.25, 0.5], ["Ni", "4i", 0, 0.1682, 0], ["Cu", "2b", 0.5, 0, 0], ["Cu", "4i", 0, 0.3323, 0], ["Cu", "8q", 0.2473, 0.0839, 0.5]]}}, "values": {"formation_energy_eV_per_atom": 0.04, "energy_above_hull_meV_per_atom": 40, "cohesive_energy_eV_per_atom": 4.17, "band_gap_eV": 0.0, "states_at_fermi_level_per_eV_per_atom": 0.67, "unenhanced_sommerfeld_coefficient_mJ_per_K2_per_mol_of_atoms": 1.57, "density_g_per_cm3": 9.3, "volume_Å3_per_atom": 10.99, "magnetic_order": "ferromagnetic", "kind_of_order_is_decided_in_this_method": false, "net_moment_μB_per_formula_unit": 2.31, "dimensions_of_bonding": 3, "is_polar": false, "nearest_neighbours_Å": {"Ni–Cu": 2.46, "Cu–Cu": 2.47, "Ni–Ni": 2.48}, "neighbours": {"Ni1": "10 Cu (8 at 2.49 and 2 at 2.50 Å) and 2 Ni at 2.52 Å [cuboctahedron]", "Ni2": "6 Ni (4 at 2.48 and 2 at 2.50 Å) and 6 Cu at 2.49 Å [cuboctahedron]", "Ni3": "7 Cu (1 at 2.46, 4 at 2.49 and 2 at 2.50 Å) and 5 Ni (4 at 2.48 and 1 at 2.52 Å) [cuboctahedron]", "Cu1": "2 Ni at 2.50 Å and 10 Cu (8 at 2.50 and 2 at 2.51 Å) [cuboctahedron]", "Cu2": "7 Ni (1 at 2.46, 4 at 2.49 and 2 at 2.50 Å) and 5 Cu (4 at 2.50 and 1 at 2.51 Å) [cuboctahedron]", "Cu3": "7 Cu at 2.47 to 2.53 Å and 5 Ni at 2.49 Å [cuboctahedron]"}, "lowest_mixture_of_other_formulas": [{"formula": "Cu", "share_of_atoms": 0.583}, {"formula": "Ni", "share_of_atoms": 0.417}], "energy_above_that_mixture_meV_per_atom": 40}, "notes_on_the_results": {"notes": ["The relaxed crystal is itself among the listed phases, one from Alexandria.", "The magnetic order is undecided, since the lowest states are too close to rank with confidence."]}, "run_times": {"relaxation_and_ground_state": ["The learned potential PET-OMat, first guess at the structure, which DFT may not use (12 atoms): 12 s on 4 vCPUs (AMD EPYC).", "r²SCAN single point, 8 runs (12 atoms): from 19 s (240 k-points, light settings) to 48 s (240 k-points, spin-polarised, light settings) on 4 vCPUs (Intel Xeon), summing to 4.9 min.", "r²SCAN single point, 11 runs (spin-polarised): from 13 s (12 atoms, 240 k-points, light settings) to 81 s (24 atoms, 320 k-points) on 16 vCPUs, summing to 7.9 min.", "r²SCAN relaxation, 3 runs (spin-polarised, 5 steps): from 28 s (12 atoms, 288 k-points) to 2.2 min (24 atoms, 320 k-points) on 16 vCPUs (Intel Xeon), summing to 4.4 min.", "r²SCAN single point, 5 runs (24 atoms, spin-polarised, light settings): from 1.9 min (120 k-points) to 12 min (144 k-points) on 16 vCPUs (Intel Xeon), summing to 27 min.", "r²SCAN single point (24 atoms, 144 k-points, spin-polarised, light settings): 12 min on 32 vCPUs (Intel Xeon).", "r²SCAN single point, with its SCF unconverged (24 atoms, 144 k-points, spin-polarised, light settings): 35 min on 16 vCPUs (Intel Xeon).", "r²SCAN single point with band energies (12 atoms, 640 k-points, bands at 310 k-points, spin-polarised): 41 s on 16 vCPUs (Intel Xeon).", "Together these used 27 vCPU-hours."]}}